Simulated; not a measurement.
{"material": "TiIr₃ on GaN(0001)", "family": "contacts to nitride semiconductors", "design": {"semiconductor": "GaN", "face": "(0001)", "contact": "TiIr3"}, "name": "TiIr₃ on GaN(0001)", "semiconductor": "GaN", "semiconductor_face": "(0001)", "contact": "TiIr3", "contact_structure": "relaxed from COD 1523588", "contact_space_group": "Pm-3m", "spin": "none, so any magnetic order is left out", "terminating_element": null, "segregated_element": null, "method": "Periodic cells of alternating semiconductor and contact, each with two interfaces and its own orientation of the contact, which takes the strain. The learned potential PET-MAD chose each cell's endings and arrangement. Our DFT code then relaxed all but the semiconductor's middle in r²SCAN (PAW, 480 eV). A barrier joins r²SCAN's Fermi level to the bulk's HSE06 band edges through the electrostatic potential in that middle, with spin–orbit coupling in the valence edge. It is the named face's, and the interface energy is the mean of that face's and the opposite one's. The interface energy is against the bulk semiconductor and the strained contact, whose strain energy is the learned potential's, at the chemical potentials given, and against the pure element for any added atoms. A relaxation has settled once its forces are under 0.12 eV/Å and the next step promises under 0.03 eV, or once they are under 0.35 eV/Å and two steps have gained under 0.03 eV.", "check_against_measurements": {"summary": "This method failed its comparison with measurements on such contacts. Against published electron barriers of 13 contacts on GaN and AlN, it was 1.16 eV off (root mean square), though studies of n-type and p-type layers differ by more than that among themselves. Within one study, the difference between two contacts was 1.00 eV off, which is worse than the 0.42 eV of predicting none. AlGaN₂, BN, most compounds and interface energies are unchecked. That comparison came before the search was made to favour stoichiometric faces, and a rerun of most of its cases was still worse than predicting none. The calculated gaps of GaN and AlN are 3.15 and 5.61 eV, against a measured 3.43 (Liu et al., MRS Proceedings) and 6.02 (Physical Review B 82, 075208, 2010). So these values are this method's, and aren't known to be a real contact's.", "properties": {}}, "notes": ["with one cell, the barrier is that of the arrangement found, and another search could give a different one", "on this polar face the barrier is rough, as the potential's slope in the semiconductor's middle is followed in a straight line to the face", "every interface is clean and at 0 K; the search lets the outer 3 to 4 Å of each crystal mix, which for a reactive metal can take up most or all of the contact, as that may be only 11 Å thick", "the search is short and can miss the lowest arrangement, and the barriers have no image lowering or band bending", "the k-mesh is shifted to leave out the zone's centre, so states at a band's very edge aren't sampled; a negative barrier means that the Fermi level lies in the band, and its size is rough", "VASP supplied the band edges' small steps from the k-mesh to the true extrema, and the spin–orbit shift", "the search could add or remove outer atoms, so the element that meets the contact needn't be the one that usually ends this face"], "electron_barrier_eV": 1.08, "hole_barrier_eV": 2.07, "hse06_band_gap_eV": 3.15, "interface_energy_J_per_m2": 1.25, "values_are": "means over the cells", "cells_without_a_result": 0, "barrier_standard_error_eV": 0.27, "barrier_standard_error_is": "from the 0.27 eV by which such a contact's cells usually scatter", "chemical_potentials_against_the_elements_eV": {"Ga": -0.65, "N": -0.65, "Ti": -1.57, "Ir": -0.52}, "cells": [{"contact_face": "(111)", "contact_strains_percent": [1.4, 1.4], "area_angstrom2": 26.4, "formula": "Ga25Ir18N24Ti7", "electron_barrier_eV": 1.08, "hole_barrier_eV": 2.07, "interface_energy_J_per_m2": 1.25, "rough_electron_barrier_at_the_opposite_face_eV": 2.41, "k_mesh": [6, 6, 1], "largest_force_eV_per_angstrom": 0.096, "relaxation_settled": true, "thickest_mixed_layer_angstrom": 0.1, "contact_atoms": 25, "contact_atoms_over_3.6_angstrom_from_the_semiconductors": 17, "structure_from_the_learned_potential": {"lattice_angstrom": [[0.0, 5.523, 0.0], [-4.783, -2.761, 0.0], [0.299, -1.902, 36.067]], "species": ["Ti", "Ir", "Ir", "Ir", "Ti", "Ir", "Ir", "Ir", "Ga", "Ga", "N", "N", "N", "Ga", "Ga", "Ga", "N", "N", "N", "Ga", "Ga", "Ga", "N", "N", "N", "Ga", "Ga", "Ga", "N", "N", "N", "Ga", "Ga", "Ga", "N", "N", "N", "Ga", "Ga", "Ga", "N", "N", "N", "Ga", "Ga", "Ga", "N", "N", "N", "Ga", "Ga", "Ga", "N", "N", "N", "Ti", "Ga", "Ga", "Ir", "Ir", "Ir", "Ti", "Ir", "Ir", "Ir", "Ti", "Ti", "Ir", "Ir", "Ir", "Ti", "Ir", "Ir", "Ir"], "cartesian_positions_angstrom": [[-1.598, -0.923, -14.084], [-3.98, 3.205, -14.042], [-1.608, 1.836, -14.041], [-3.98, 0.467, -14.04], [-3.19, 1.837, -11.871], [-3.185, -0.925, -11.84], [-0.799, 0.454, -11.841], [-0.8, 3.22, -11.84], [-4.784, -0.927, -9.949], [-1.594, 4.6, -9.937], [-4.78, -0.921, -8.067], [-1.592, -0.92, -8.056], [-3.185, 1.841, -8.124], [-3.186, 0.066, -7.465], [-4.723, 2.727, -7.465], [-1.648, 2.729, -7.464], [-3.188, -0.004, -5.504], [-0.002, 0.003, -5.504], [-1.589, 2.763, -5.503], [0.002, 1.841, -4.873], [-1.592, -0.92, -4.875], [-3.187, 1.841, -4.874], [0.0, 1.841, -2.917], [-1.594, -0.92, -2.917], [-3.188, 1.841, -2.917], [-3.188, 0.0, -2.277], [0.0, 0.0, -2.277], [-1.594, 2.761, -2.277], [-3.188, 0.0, -0.32], [0.0, 0.0, -0.32], [-1.594, 2.761, -0.32], [0.0, 1.841, 0.32], [-1.594, -0.92, 0.32], [-3.188, 1.841, 0.32], [0.0, 1.841, 2.277], [-1.594, -0.92, 2.277], [-3.188, 1.841, 2.277], [-3.188, 0.0, 2.917], [0.0, 0.0, 2.917], [-1.594, 2.761, 2.917], [-3.191, -0.002, 4.878], [-0.002, -0.001, 4.867], [-1.596, 2.762, 4.881], [0.0, 1.833, 5.505], [-1.59, -0.915, 5.507], [-3.197, 1.843, 5.503], [-3.205, 1.844, 7.46], [-4.782, -0.937, 7.465], [-1.586, -0.911, 7.47], [-1.598, 2.761, 8.052], [-3.196, 0.001, 8.076], [-4.779, 2.758, 8.14], [-1.612, 2.736, 9.982], [-3.197, 0.017, 10.02], [-4.787, 2.764, 10.186], [-1.646, 0.948, 10.752], [-3.142, 3.719, 10.815], [-0.055, 3.628, 10.829], [-2.129, 4.05, 13.148], [-2.081, 1.325, 13.168], [-4.522, -0.054, 13.174], [-4.512, 2.682, 13.288], [-3.675, -1.458, 15.358], [-1.302, -0.071, 15.365], [-3.701, 1.302, 15.378], [-1.272, 2.716, 15.336], [-2.897, -0.07, 17.619], [-0.507, 4.08, 17.586], [-0.492, 1.319, 17.578], [-2.885, 2.682, 17.584], [-4.484, 2.702, 19.762], [-2.093, 1.314, 19.799], [-2.092, 4.078, 19.8], [-4.483, -0.066, 19.8]]}, "structure_relaxed_in_r2scan": {"lattice_angstrom": [[0.0, 5.523, 0.0], [-4.783, -2.761, 0.0], [0.301, -1.905, 36.044]], "species": ["Ti", "Ir", "Ir", "Ir", "Ti", "Ir", "Ir", "Ir", "Ga", "Ga", "N", "N", "N", "Ga", "Ga", "Ga", "N", "N", "N", "Ga", "Ga", "Ga", "N", "N", "N", "Ga", "Ga", "Ga", "N", "N", "N", "Ga", "Ga", "Ga", "N", "N", "N", "Ga", "Ga", "Ga", "N", "N", "N", "Ga", "Ga", "Ga", "N", "N", "N", "Ga", "Ga", "Ga", "N", "N", "N", "Ti", "Ga", "Ga", "Ir", "Ir", "Ir", "Ti", "Ir", "Ir", "Ir", "Ti", "Ti", "Ir", "Ir", "Ir", "Ti", "Ir", "Ir", "Ir"], "cartesian_positions_angstrom": [[-1.593, -0.924, -14.092], [-3.976, 3.204, -14.044], [-1.61, 1.841, -14.042], [-3.969, 0.48, -14.046], [-3.182, 1.847, -11.916], [-3.186, -0.919, -11.853], [-0.798, 0.452, -11.861], [-0.795, 3.223, -11.855], [-4.79, -0.934, -9.947], [-1.596, 4.599, -9.943], [-4.783, -0.922, -8.076], [-1.593, -0.921, -8.072], [-3.188, 1.84, -8.102], [-3.187, 0.065, -7.465], [-4.726, 2.726, -7.463], [-1.652, 2.729, -7.464], [-3.189, -0.006, -5.502], [-0.005, 0.002, -5.5], [-1.588, 2.764, -5.501], [0.001, 1.84, -4.875], [-1.595, -0.92, -4.876], [-3.188, 1.841, -4.879], [0.0, 1.841, -2.917], [-1.594, -0.92, -2.917], [-3.188, 1.841, -2.917], [-3.188, 0.0, -2.277], [0.0, 0.0, -2.277], [-1.594, 2.761, -2.277], [-3.188, 0.0, -0.32], [0.0, 0.0, -0.32], [-1.594, 2.761, -0.32], [0.0, 1.841, 0.32], [-1.594, -0.92, 0.32], [-3.188, 1.841, 0.32], [0.0, 1.841, 2.277], [-1.594, -0.92, 2.277], [-3.188, 1.841, 2.277], [-3.188, 0.0, 2.917], [0.0, 0.0, 2.917], [-1.594, 2.761, 2.917], [-3.189, 0.001, 4.88], [-0.002, 0.001, 4.87], [-1.596, 2.763, 4.882], [0.0, 1.836, 5.506], [-1.591, -0.915, 5.508], [-3.197, 1.844, 5.505], [-3.207, 1.849, 7.464], [-4.782, -0.932, 7.466], [-1.586, -0.91, 7.47], [-1.598, 2.762, 8.067], [-3.194, 0.004, 8.083], [-4.782, 2.764, 8.143], [-1.611, 2.746, 10.0], [-3.19, 0.028, 10.026], [-4.798, 2.78, 10.163], [-1.649, 0.966, 10.77], [-3.154, 3.733, 10.843], [-0.041, 3.645, 10.842], [-2.118, 4.018, 13.142], [-2.071, 1.316, 13.164], [-4.522, -0.056, 13.17], [-4.503, 2.665, 13.29], [-3.684, -1.465, 15.354], [-1.299, -0.085, 15.345], [-3.703, 1.302, 15.366], [-1.272, 2.697, 15.363], [-2.891, -0.079, 17.591], [-0.507, 4.062, 17.562], [-0.501, 1.314, 17.558], [-2.886, 2.683, 17.564], [-4.478, 2.699, 19.758], [-2.088, 1.318, 19.786], [-2.085, 4.07, 19.786], [-4.488, -0.069, 19.786]]}}], "notes_on_the_results": {"known_limit": "This design's search didn't favour stoichiometric faces.", "notes": ["the chemical potentials given are in the middle of the range that the two crystals allow; the search could add or remove atoms at those, as if from a reservoir, and the interface energy includes what that gained; had the two crystals been their only source, with pure elements left over, the same cells would give about 1.9 J/m², or less if those elements reacted in turn"]}, "run_times": ["structure search with the learned potential PET-MAD, 2 runs (74 to 133 atoms): 480 to 553 s each on 16 vCPUs (AMD EPYC, Intel Xeon).", "r²SCAN relaxation in our DFT code (74 atoms): 165 s on 16 vCPUs (AMD EPYC).", "r²SCAN single point in our DFT code (74 atoms): 126 s on 16 vCPUs (AMD EPYC)."]}